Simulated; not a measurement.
{"formula": "Sr2Mg6RhIr", "space_group": "Fm-3m", "property": "plasma frequency and Fermi velocity", "method": {"name": "r²SCAN", "program": "The DFT code and BoltzTraP2 26.3.1", "known_error": "In our tests on 28 metals, its plasma frequencies missed the measured ones by 13% in the median and were mostly too high, most of all in the magnets Fe and FeSn, at 1.7 and 2.6 times the measured."}, "notes": ["BoltzTraP2 interpolated the bands from 195 irreducible k-points. The sums over the Fermi surface are at 300 K, without spin–orbit coupling. The plasma frequency is Drude's, unscreened. All electrons are taken to have one mean free path λ, which isn't calculated. Correlations that make electrons heavier are left out."], "structure": {"cell": {"a": 10.105}, "sites": [["Sr", "8c", 0.25, 0.25, 0.25], ["Mg", "24e", 0.2492, 0, 0], ["Rh", "4a", 0, 0, 0], ["Ir", "4b", 0.5, 0.5, 0.5]], "relaxed_in": "r²SCAN", "starting_structure": "a calculated one from the Alexandria database"}, "values": {"plasma_frequency_eV": 4.55, "rms_fermi_velocity_1e5_m_per_s": 6.48, "resistivity_times_mean_free_path_1e-16_ohm_m2": 16.9}, "ground_state": {"method": "r²SCAN", "program": "dft", "energy_above_hull_meV_per_atom": 36, "magnetic_order": "none"}, "notes_on_the_results": {"notes": ["On their own k-mesh, these sums have 0.49 states per eV and atom at the Fermi level."]}, "run_times": {"this_property": ["r²SCAN single point with band energies, 2 runs (10 atoms, 6×6×6 k-mesh): 14 s (bands at 20 k-points) and 18 s (bands at 35 k-points) on 4 vCPUs (AMD EPYC).", "r²SCAN single point with band energies, 5 runs (10 atoms, 6×6×6 k-mesh): from 8 s (bands at 84 k-points) to 22 s (bands at 320 k-points) on 16 vCPUs (AMD EPYC), summing to 71 s.", "BoltzTraP2, band interpolation and Boltzmann transport, 4 runs (10 atoms, 5 bands): from 7 s (195 irreducible k-points) to 8 s (84 irreducible k-points) on 4 vCPUs (AMD EPYC), summing to 31 s.", "Together these used 23 vCPU-minutes."]}}